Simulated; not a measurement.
{"formula": "Ca2SiO4", "space_group": "Pnma", "property": "point defect", "of": {"defect": "P on Si's site"}, "method": {"name": "DD-RSH-CAM supercell at one k-point, with the atoms relaxed from where r²SCAN left them after a search in PBEsol, and corrected for its size, with r²SCAN's changes of energy in a larger supercell of 280 atoms", "program": "VASP 6.6.1, with our DFT code for the band gap and the permittivities, and pydefect 0.10.1 for the correction", "known_error": "Seventeen donors' levels were 0.19 eV from measured ones on average, but the six deeper than 0.1 eV were 0.4 off and the worst 1.7; those tests had no larger supercell and no relaxation in the hybrid."}, "notes": ["Charges from +1 to −1 were calculated, in a supercell of 112 atoms whose images lie 12.2 Å apart. There, at one mean-value k-point, away from Γ, VASP relaxed 15 defect structures with PBEsol, and then, with r²SCAN, the best at each charge that the defect held. A relaxation stops, often at its first step in the second functional, once it is predicted to gain under 4 meV more in the first or 8 meV in the second, and that gain is counted. One that runs out of steps may have up to 50 meV left. The size correction (after Kumagai and Oba) uses a static permittivity of 7.2 to 8.1 by axis.", "VASP then relaxed the perfect cell and three of the defect's structures in DD-RSH-CAM, on the same lattice. The perfect cell's atoms moved by up to 0.02 Å, which gained 0.44 eV, and the defect's structures were given the same moves beforehand. The valence-band top is the perfect cell's highest level, moved by r²SCAN's step from its k-point to the true top, and the gap of 8.2 eV is DD-RSH-CAM's by our DFT code. DD-RSH-CAM's share of exact exchange falls from 100% at short range to 35% at long range, which is the inverse of the crystal's electronic permittivity, and is half way between at 0.3 Å.", "Only the nearest neighbours are listed, so longer bonds may be left out.", "In our tests on nine oxides of Zn, Cd or main-group metals, DD-RSH-CAM's gap was always wider than the measured one, by 0.7 eV on average. So this gap may be too wide, and levels may lie nearer one edge or both than is given.", "The remaining notes are on the crystal's structure and ground state.", "The gap in r²SCAN is typically 20 to 30% too narrow, by our tests."], "structure": {"cell": {"a": 11.206, "b": 6.748, "c": 5.075}, "sites": [["Ca", "4a", 0, 0, 0], ["Ca", "4c", 0.2193, 0.25, 0.4903], ["Si", "4c", 0.4036, 0.25, 0.9272], ["O", "4c", 0.0391, 0.25, 0.7028], ["O", "4c", 0.4073, 0.25, 0.2475], ["O", "8d", 0.1623, 0.5555, 0.297]], "relaxed_in": "r²SCAN", "starting_structure": "a measured one from the Crystallography Open Database"}, "values": {"host_band_gap_eV": 8.17, "stable_charges": [1, -1], "transition_levels": [{"charges": "+1/-1", "above_valence_band_eV": 6.96, "below_conduction_band_eV": 1.22}]}, "ground_state": {"method": "r²SCAN", "program": "our DFT code", "energy_above_hull_meV_per_atom": 0, "magnetic_order": "none"}, "notes_on_the_results": {"notes": ["With r²SCAN, VASP also relaxed the states that are stable or nearly so in a larger supercell, of 280 atoms whose images lie 16.6 Å apart, and corrected them likewise. That changed their energies by −0.02 eV at +1, 0.00 eV at 0 and +0.05 eV at −1. DD-RSH-CAM wasn't run in that cell, and its energies at those charges are given the same changes.", "As the Fermi level rises through the gap, the defect's charge goes from +1 to −1. (+1/−1) lies 6.96 eV above the valence-band top and 1.22 eV below the conduction-band bottom. It takes more than one electron at once (negative U), and there the charge 0 lies 0.29 eV higher.", "Counting from the valence-band top, the study from r²SCAN's energies, in HSE06's gap of 5.9 eV, has (+1/−1) at 5.03 eV. That puts (+1/−1) 0.90 eV below HSE06's conduction-band bottom.", "At a charge of +1, it has 4 O at 1.52 Å, where Si had 4 O at 1.61 to 1.64 Å. At a charge of −1, it has 3 O at 1.57 Å, where Si had 4 O at 1.61 to 1.64 Å (of which 1 O is now 3.30 Å away), and one O atom has moved 1.8 Å away from the defect's site.", "The defect's own relaxation in DD-RSH-CAM gained 0.02 eV at +1, 0.02 eV at 0 and 0.06 eV at −1.", "The following capture's numbers are only for information, and aren't settled, since one of its two states isn't counted as stable. At a charge of −1 the defect can capture a hole from the valence-band top, which frees 6.67 eV. The atoms then rearrange, by 9.0 amu^½ Å in mass-weighted distance, and give 3.49 eV to phonons, so the emission peaks at 3.18 eV. Of that relaxation, 0.39 eV is the correction for the cell's size, mostly for the ions' polarisation beyond it. The motion and its forces are only those within the cell. An atom moves by 1.5 Å or more, so that distance is too long if a like site lies nearer. By the forces that set off that motion, the phonons' mean energy is 38 meV, and so the Huang–Rhys factor is 92. That makes the band 0.86 eV wide at half its height in the cold, and 1.08 eV at 300 K. The two states' parabolas cross 0.73 eV up, which is the classical barrier to capture without light. Any error in DD-RSH-CAM's gap passes into these energies. This capture is at the level (0/−1), 6.67 eV above the valence-band top and 1.51 eV below the conduction-band bottom. That isn't among the levels above, since the state at a charge of 0 misses being stable by 0.29 eV where it comes nearest. In that state, with one unpaired electron and 63% of the atoms' spin on three Ca, it has 4 O at 1.52 Å, where Si had 4 O at 1.61 to 1.64 Å."]}, "run_times": {"this_property": ["Our DFT code, r²SCAN DFPT permittivity and Born charges with their ground state (28 atoms, 24 k-points, further k-points of its own for the field's response): 17 s on 16 vCPUs (AMD EPYC).", "Our DFT code, RPA@r²SCAN dielectric matrix at one q-point with its ground state (28 atoms, 2 k-points, 1,601 empty bands, 150 eV screening cutoff): 43 s on 16 vCPUs (AMD EPYC).", "Our DFT code, DD-RSH-CAM single point (28 atoms, 18 k-points): 89 s on 16 vCPUs (AMD EPYC).", "Our DFT code, DD-RSH-CAM's screened stand-in single point with band energies (28 atoms, 18 k-points, bands at 8 k-points): 3.7 min on 16 vCPUs (AMD EPYC).", "Our DFT code, r²SCAN single point (28 atoms, 24 k-points): 14 s on 4 vCPUs (AMD EPYC).", "Our DFT code, HSE06 single point with band energies (28 atoms, 18 k-points, bands at 8 k-points): 2.5 min on 16 vCPUs (AMD EPYC).", "Our DFT code, r²SCAN single point with band energies (28 atoms, 64 k-points, bands at 4 k-points): 24 s on 4 vCPUs (AMD EPYC).", "Our DFT code, r²SCAN DFPT Γ-point phonons, permittivity and Born charges with their ground state (28 atoms, 24 k-points, further k-points of its own for the field's response): 63 s on 16 vCPUs (AMD EPYC).", "pydefect, finite-size charge corrections, 26 runs: 2 to 5 s each on 4 vCPUs, summing to 65 s.", "Its runs, timed or not, include those on the perfect crystal, and the semilocal search for the defect's structures."]}}